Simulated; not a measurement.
{"formula": "RbLi2Au2Sb2", "space_group": "R-3m", "property": "relaxed structure and formation energy", "method": {"name": "r²SCAN+rVV10", "program": "dft"}, "notes": ["A learned potential took the relaxation's first steps, and DFT finished it. No distortion of lower symmetry was looked for, except any that an order of spins or orbitals brings, so the crystal may be unstable against one.", "The values with spin–orbit coupling rest on a further run, with no atom moved. All the others leave it out.", "The hull is built from a list of measured and predicted phases of these elements, in the same method. Most of those were relaxed by a learned potential and then loosely by DFT, which in a few left the potential's cell as it was.", "In our tests the cohesive energies of 22 transition metals missed by 0.4 eV per atom on average, and a compound carries its elements' errors in proportion.", "The states at the Fermi level are averaged over about 0.1 eV.", "The formation energy is relative to bcc Rb, bcc Li, fcc Au and rhombohedral Sb.", "Our list of phases has no other structure of this formula, so none was compared."], "values": {"formation_energy_eV_per_atom": -0.564, "energy_above_hull_meV_per_atom": 0, "cohesive_energy_eV_per_atom": 3.03, "band_gap_eV": 0.0, "states_at_fermi_level_per_eV_per_atom": 0.16, "unenhanced_sommerfeld_coefficient_mJ_per_K2_per_mol_of_atoms": 0.38, "density_g_per_cm3": 7.1, "volume_Å3_per_atom": 24.61, "magnetic_order": "none", "formation_energy_with_spin_orbit_eV_per_atom": -0.565, "band_gap_with_spin_orbit_eV": 0.0, "states_at_fermi_level_with_spin_orbit_per_eV_per_atom": 0.16, "dimensions_of_bonding": 3, "is_polar": false, "nearest_neighbours_Å": {"Au–Sb": 2.71, "Li–Au": 2.77, "Rb–Sb": 3.71}, "neighbours": {"Rb": "6 Sb at 3.71 Å, 2 Li at 4.05 Å, 6 Au at 4.15 Å and 6 Rb at 4.57 Å", "Li": "3 Au at 2.77 Å, 4 Sb (1 at 2.88 and 3 at 3.01 Å), 3 Li at 3.00 Å and 1 Rb at 4.05 Å [3 more Au at 3.48 Å]", "Au": "3 Sb at 2.71 Å, 3 Li at 2.77 Å, 1 Au at 3.11 Å and 3 Rb at 4.15 Å [3 more Li at 3.48 Å]", "Sb": "3 Au at 2.71 Å, 4 Li (1 at 2.88 and 3 at 3.01 Å) and 3 Rb at 3.71 Å"}, "lowest_mixture_of_other_formulas": [{"formula": "LiAuSb", "space_group": "F-43m", "share_of_atoms": 0.429, "formation_energy_eV_per_atom": -0.47, "structure_is_from": "Alexandria"}, {"formula": "Rb3Au3Sb2", "space_group": "R-3m", "share_of_atoms": 0.381, "formation_energy_eV_per_atom": -0.511, "structure_is_from": "the Materials Project"}, {"formula": "Li3Sb", "space_group": "P6_3/mmc", "share_of_atoms": 0.191, "formation_energy_eV_per_atom": -0.729, "structure_is_from": "the Materials Project"}], "energy_above_that_mixture_meV_per_atom": -29}, "structure": {"cell": {"a": 4.568, "c": 28.597}, "sites": [["Rb", "3a", 0, 0, 0], ["Li", "6c", 0, 0, 0.1418], ["Au", "6c", 0, 0, 0.4456], ["Sb", "6c", 0, 0, 0.2423]], "relaxed_in": "r²SCAN+rVV10", "before_relaxation": {"source": "a calculated one from the Alexandria database", "space_group": "R-3m", "cell": {"a": 4.63, "c": 29.311}, "sites": [["Rb", "3a", 0, 0, 0], ["Li", "6c", 0, 0, 0.1425], ["Au", "6c", 0, 0, 0.4459], ["Sb", "6c", 0, 0, 0.2419]]}}, "notes_on_the_results": {"notes": ["The relaxed crystal is itself among the listed phases, one from Alexandria.", "No moments survive from a start with parallel spins."], "on_the_method": {"known_error": "On compounds with a large volume per atom in our tests, it missed measured formation enthalpies by 0.06 eV per atom and volumes by 1.7% on average. Its competing phases and elements may have used any of our builds. Put on one zero, their energies agreed within 0.13 meV per atom in nine of ten, but about one magnetic run in fifty ended in another state."}}, "run_times": {"relaxation_and_ground_state": ["The learned potential PET-MAD, first guess at the structure, which DFT may not use (7 atoms): 13 s on 4 vCPUs (AMD EPYC).", "r²SCAN+rVV10 single point, 4 runs (7 atoms): from 8 s (242 k-points, light settings) to 17 s (242 k-points, spin-polarised, light settings) on 4 vCPUs (Intel Xeon), summing to 48 s.", "r²SCAN+rVV10 relaxation (7 atoms, 256 k-points, 6 steps): 13 s on 16 vCPUs (Intel Xeon).", "r²SCAN+rVV10 single point with band energies (7 atoms, 338 k-points, bands at 156 k-points): 7 s on 16 vCPUs (Intel Xeon).", "r²SCAN+rVV10 single point with density of states (7 atoms, 100 k-points, 800-point k-mesh for the density of states): 14 s on 4 vCPUs (Intel Xeon).", "r²SCAN+rVV10+SOC single point with density of states (7 atoms, 100 k-points, 800-point k-mesh for the density of states): 14 s on 16 vCPUs (Intel Xeon).", "Together these used 14 vCPU-minutes."]}}